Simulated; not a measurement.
{"formula": "Fe3Ni6Ge", "space_group": "P2_1/m", "property": "plasma frequency and Fermi velocity", "method": {"name": "r²SCAN", "program": "The DFT code and BoltzTraP2 26.3.1", "known_error": "In our tests on 28 metals, its plasma frequencies missed the measured ones by 13% in the median and were mostly too high, most of all in the magnets Fe and FeSn, at 1.7 and 2.6 times the measured."}, "notes": ["BoltzTraP2 interpolated the bands from 13754 irreducible k-points. The sums over the Fermi surface are at 300 K, without spin–orbit coupling. The plasma frequency is Drude's, unscreened. All electrons are taken to have one mean free path λ, which isn't calculated. Correlations that make electrons heavier are left out.", "These are the figures of the magnetic order that is given, and can change much with that order.", "The remaining notes are on the crystal's structure and ground state.", "r²SCAN puts the magnetic metals Cr, Fe and Co too low in energy beside many of their compounds, so one that has been made can seem unstable, most of all where that element is among its competing phases.", "r²SCAN can give a metal moments that are too large, or that the real one lacks, and can choose the wrong order."], "values": {"plasma_frequency_eV": 3.8, "rms_fermi_velocity_1e5_m_per_s": 3.17, "resistivity_times_mean_free_path_1e-16_ohm_m2": 15.4, "lowest_plasma_frequency_eV": 3.57, "highest_plasma_frequency_eV": 4.13, "resistivity_times_mean_free_path_along_best_axis_1e-16_ohm_m2": 10.9, "resistivity_times_mean_free_path_along_worst_axis_1e-16_ohm_m2": 20.2, "spin_polarisation_of_current_percent": 76}, "structure": {"cell": {"a": 7.886, "b": 3.564, "c": 8.005, "beta": 91.27}, "sites": [["Fe", "2e", 0.0543, 0.25, 0.4005], ["Fe", "2e", 0.2485, 0.25, 0.0026], ["Fe", "2e", 0.8473, 0.25, 0.7941], ["Ni", "2e", 0.1418, 0.25, 0.7031], ["Ni", "2e", 0.3621, 0.25, 0.3069], ["Ni", "2e", 0.5516, 0.25, 0.9024], ["Ni", "2e", 0.6591, 0.25, 0.1868], ["Ni", "2e", 0.7424, 0.25, 0.4938], ["Ni", "2e", 0.9522, 0.25, 0.0996], ["Ge", "2e", 0.4354, 0.25, 0.6246]], "relaxed_in": "r²SCAN", "starting_structure": "a calculated one from the Alexandria database"}, "ground_state": {"method": "r²SCAN", "program": "dft", "energy_above_hull_meV_per_atom": 44, "magnetic_order": "ferromagnetic"}, "notes_on_the_results": {"notes": ["The plasma frequency is 4.13 eV along b, 3.66 at 11° from the normal to the bc plane and 3.57 at 11° from c, with a root mean square of 3.80.", "The resistivity times λ is 10.9 × 10⁻¹⁶ Ω m² along b, 18.6 at 2° from c and 20.2 at 2° from the normal to the bc plane, with a harmonic mean of 15.4.", "The mean plasma frequency is 3.56 eV for the majority spin and 1.30 eV for the minority spin, which add in squares. In these sums the two spins have 0.15 and 0.47 states per eV and atom, with root-mean-square velocities of 6.14 and 1.25 × 10⁵ m/s. With one relaxation time, the current's spin polarisation is 76%, in favour of the majority spin."]}, "run_times": {"this_property": ["r²SCAN single point with band energies, 115 runs (20 atoms, 384 k-points, spin-polarised): from 59 s (bands at 211 k-points) to 3.8 min (bands at 205 k-points) on 16 vCPUs, summing to 4.5 h.", "BoltzTraP2, band interpolation and Boltzmann transport, 4 runs (20 atoms): from 8 s (24 bands, 96 irreducible k-points) to 34 s (27 bands, 1,844 irreducible k-points) on 4 vCPUs (Intel Xeon), summing to 72 s.", "BoltzTraP2, band interpolation and Boltzmann transport, 2 runs (20 atoms, 27 bands): 77 s (5,051 irreducible k-points) and 11 min (13,754 irreducible k-points) on 32 vCPUs (Intel Xeon).", "Together these used 78 vCPU-hours."]}}